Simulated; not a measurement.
{"formula": "Cr5Mn6Al", "space_group": "Cmmm", "property": "Bader charges", "method": {"name": "r²SCAN, with Bader's analysis of the density", "program": "our DFT code", "known_error": "In our tests on over 100 crystals, our DFT code's and VASP's mean charges of an element differed by 0.01 e in the median, and by about 0.3 e at most, in perchlorates, where our DFT code's match a calculation with all the electrons."}, "notes": ["Sites are numbered by element in the order of the structure's list, and are given only where an element's atoms differ by 0.05 e or more.", "A Bader charge is not an oxidation state: in a salt it's usually smaller, and in an alloy it also counts how the atoms share the space.", "Our own script averages the atoms' charges, and gives any maximum of the density on a bond between two like atoms of a non-metal or metalloid to those atoms.", "Electrons between the atoms, as in an electride, count as an atom's unless the density has a maximum there.", "The remaining notes are on the crystal's structure and ground state.", "r²SCAN puts the magnetic metals Cr, Fe and Co too low in energy beside many of their compounds, so one that has been made can seem unstable, most of all where that element is among its competing phases.", "r²SCAN can give a metal moments that are too large, or that the real one lacks, and can choose the wrong order.", "r²SCAN's large moments on Cr or Mn made several metals' volumes over 5% too large in our tests."], "structure": {"cell": {"a": 4.272, "b": 12.836, "c": 6.214}, "sites": [["Cr", "2a", 0, 0, 0], ["Cr", "4i", 0, 0.3324, 0], ["Cr", "4j", 0, 0.3363, 0.5], ["Mn", "4l", 0, 0.5, 0.2402], ["Mn", "8n", 0, 0.1693, 0.2477], ["Al", "2d", 0, 0, 0.5]], "relaxed_in": "r²SCAN", "starting_structure": "a calculated one from the Alexandria database"}, "values": {"mean_charges_e": {"Cr": 0.13, "Mn": -0.15, "Al": 0.27}, "charges_of_unlike_sites_e": {"Cr1": 0.1, "Cr2": 0.16, "Cr3": 0.11}, "mean_basin_volumes_Å3": {"Cr": 13.8, "Mn": 14.7, "Al": 13.5}}, "ground_state": {"method": "r²SCAN", "program": "our DFT code", "energy_above_hull_meV_per_atom": 18, "magnetic_order": "ferrimagnetic"}, "run_times": {"this_property": ["Our DFT code, r²SCAN single point with Bader charges (12 atoms, 540 k-points, spin-polarised): 48 s on 16 vCPUs (AMD EPYC)."]}}